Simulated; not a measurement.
{"title": "2 P (top layer) → P₂(g) + a dimer vacancy, at the two atoms of one dimer (bare P and bare P) on Si(001)-2×1, strained by −3.0% in its plane", "sort": "desorption of a group V dimer", "process": "epitaxy on Si from the vapour, or its doping, pretreatment or contamination", "equation": "2 P (top layer) → P₂(g) + a dimer vacancy", "surface": "Si(001)-2×1, strained by −3.0% in its plane: rows of dimers, eight to a cell. It is clean. The site is the two atoms of one dimer (P and P), which are bare.", "series": [{"series": "desorption of a group V dimer, as the strain changes (reaction: 2 P (top layer) → P₂(g) + a dimer vacancy; crystal: Si; face: (001)-2×1; cover of the other sites: none; at the two atoms of one dimer (bare P and bare P))", "what_changes": "the strain", "here": "strained by −3.0% in its plane"}, {"series": "desorption of a group V dimer, as the top layers change (reaction: 2 P (top layer) → P₂(g) + a dimer vacancy; crystal: Si; face: (001)-2×1; cover of the other sites: none; strain: strained by −3.0% in its plane; at the two atoms of one dimer (bare P and bare P))", "what_changes": "the top layers", "here": "the crystal's own"}, {"series": "desorption of a group V dimer, as the reaction changes (crystal: Si; face: (001)-2×1; cover of the other sites: none; site: the two atoms of one dimer; strain: strained by −3.0% in its plane)", "what_changes": "the reaction", "here": "2 P (top layer) → P₂(g) + a dimer vacancy, at the two atoms of one dimer (bare P and bare P)"}], "method": {"slab": "The slab has 7 atomic layers, and was built, before its strain, at the bulk's r²SCAN+rVV10 lattice constants. Its lowest two layers are held, as is the underside's ending of H. The top's reconstruction and cover were chosen, and weren't tested against others. For this record DFT relaxed all but the 64 held atoms of the slab's 144 (Si₁₁₀P₂H₃₂), in a periodic cell of 14.91 by 14.91 Å at 90° (2.22 nm²) that is 22.5 Å high.", "dft": "Plane-wave PAW DFT in our DFT code, with a cutoff of 510 eV (around which the plane waves fade out), the single k-point (0.25, 0.25), Gaussian smearing of 0.02 eV and a dipole correction. Each gas is one molecule in a box, at the same cutoff. Structures were converged on r²SCAN+rVV10's own forces, to 0.03 eV/Å unless a doubt says otherwise, by our optimiser, in which a learned potential only chooses the next point. Each energy is then a single point with a search for lower electronic states, magnetic ones included. The values in HSE06-D3(BJ), rev-vdW-DF2 and RPBE are such single points on r²SCAN+rVV10's structures, and not those methods' own minima or saddles. RPBE has no dispersion term, so can put a state that dispersion binds, as it does a large adsorbed molecule, far too high.", "search": "Paths were searched with the potential PET-MAD (PET-MAD-S 1.6, learned from r²SCAN without spin), with D3(BJ) added. From 1 choice of reacting atoms it relaxed 240 poses with the bonds half made, tried to climb from 4 of them to saddles, and drove the bonds from 30 other starts, and found 20 paths, repeats included. One of the lowest paths was then tried in DFT. A path, or another reaction altogether, may exist.", "zero_point_terms": "They are harmonic, from the vibrations of 16 atoms at and around the reacting bonds, with all the others held. Each is for r²SCAN+rVV10's own states, and needn't suit a method whose value is between others."}, "known_errors": ["This sort of step hasn't been checked against measurements. Where 17 of our saddles' energies from the gas were set against experiments, mostly for small molecules on silicon and metals, r²SCAN+rVV10 was off by 0.38 eV on average (70% of their mean size), and too low in 16. On the same structures the error was 0.30 eV (55%) in rev-vdW-DF2, 0.28 eV (51%) in RPBE.", "In 94 random steps of this kind, a second search with two to four times the tries found a path more than 0.1 eV lower, or one with no barrier, in 6, where barriers averaged 1.0 eV. Six slower ones hadn't ended, and neither search can find a mechanism that wasn't among its routes.", "On our structures, mostly of non-metals, VASP's single points repeated 133 of r²SCAN+rVV10's barriers to 0.008 eV on average (1% of their mean size), and 159 reaction energies to 0.012 eV (1%). A finer k-mesh moved such values by under 0.01 eV on average (under 1%), and by 0.17 eV at most.", "Energies are electronic ones, extrapolated to no smearing, with no zero-point, thermal or entropy terms and no spin–orbit coupling. They hold for this slab and coverage, and the slab's size wasn't varied for this case."], "reacting_bonds": {"where_the_product's_search_began": "the two atoms leave together", "bonds_to_break": ["P11–Si23", "P11–Si27", "P12–Si28", "P12–Si24"]}, "outcome": "No path for this step was found, so the barrier is unknown. One search ended thus: “It reacted in another way first.” The product is the lowest that a separate search with the potential found, relaxed by DFT.", "values": [{"quantity": "barrier", "definition": "No path was found.", "eV": null}, {"quantity": "reaction energy", "definition": "The energy of the products apart less that of the surface before the step. It's negative where the step releases energy. The surface after is the lowest of 3 relaxed forms.", "eV": {"r²SCAN+rVV10": 4.48, "HSE06-D3(BJ)": 5.05, "rev-vdW-DF2": 4.04, "RPBE": 3.3}, "agreement": "The slab's 3 methods with dispersion agree on the sign, and span 1.01 eV, or 23% of r²SCAN+rVV10's value. RPBE, without dispersion, has the same sign as r²SCAN+rVV10.", "zero_point_term_to_add_eV": {"r²SCAN+rVV10": -0.11}}], "notes": ["HSE06-D3(BJ)'s values are less sure, since the program warned of the surface before the step and the surface after the step (dispersion reference change)."], "states": {"about": "All of these are r²SCAN+rVV10's, unless a key names another method. An atom's number is its place in the cell, and a bonded neighbour is any atom within about 1.3 times the sum of the covalent radii, which at a saddle can be a mere contact. Energies count from the surface before the step, with any arriving gas far away. Bader's charges are left out where their basins were doubtful, and on a slab with covalent bonds between like atoms, where their signs can mislead. Löwdin's are on another scale, and are too positive by the electrons that their orbitals miss, as their mean shows. A slab's gap and edges are those of the whole thin slab at its k-points, surface states and underside included, so they aren't the material's own. Those points omit Γ, so they can overstate even the slab's gap, and serve only to compare states. Where a molecule has no bound empty level, its LUMO is a state of its box. The dipole is the whole cell's, and is positive where its positive end is on top.", "in_order": [{"state": "the surface before the step", "is": "a minimum", "energy_eV": 0.0, "lengths_Å": {"P11–Si23": 2.29, "P11–Si27": 2.29, "P12–Si28": 2.29, "P12–Si24": 2.29}, "bonded_neighbours_Å": {"P11": "Si23 2.29, Si27 2.29, P12 2.31", "P12": "Si28 2.29, Si24 2.29, P11 2.31", "Si23": "P11 2.29, Si39 2.31, Si38 2.36, Si7 2.38", "Si24": "P12 2.29, Si8 2.32, Si39 2.33, Si40 2.36", "Si27": "P11 2.29, Si43 2.31, Si42 2.36, Si15 2.38", "Si28": "P12 2.29, Si16 2.32, Si43 2.33, Si44 2.36"}, "loewdin_charges_e": {"P11": -0.07, "P12": -0.05, "Si23": 0.15, "Si24": 0.11, "Si27": 0.15, "Si28": 0.11, "mean of all atoms": 0.04}, "gap_eV": {"r²SCAN+rVV10": 0.89, "HSE06-D3(BJ)": 1.29}, "band_edges_from_the_vacuum_eV": {"r²SCAN+rVV10": {"highest_filled": -5.5, "lowest_empty": -4.61}, "HSE06-D3(BJ)": {"highest_filled": -5.69, "lowest_empty": -4.39}}, "dipole_e_Å": -0.35}, {"state": "the surface after the step", "is": "a minimum", "bonded_neighbours_Å": {"Si23": "Si38 2.35, Si39 2.36, Si7 2.38, Si27 2.62", "Si24": "Si39 2.35, Si40 2.35, Si8 2.46, Si28 2.65", "Si27": "Si42 2.35, Si43 2.36, Si15 2.38, Si23 2.62", "Si28": "Si43 2.35, Si44 2.35, Si16 2.45, Si24 2.65"}, "loewdin_charges_e": {"Si23": 0.03, "Si24": 0.06, "Si27": 0.02, "Si28": 0.06, "mean of all atoms": 0.04}, "gap_eV": {"r²SCAN+rVV10": 0.5, "HSE06-D3(BJ)": 0.82}, "band_edges_from_the_vacuum_eV": {"r²SCAN+rVV10": {"highest_filled": -5.17, "lowest_empty": -4.68}, "HSE06-D3(BJ)": {"highest_filled": -5.32, "lowest_empty": -4.5}}, "dipole_e_Å": -0.22, "other_bonds_since_the_reactants": "Si23–Si27 and Si24–Si28 formed"}, {"state": "the leaving gas", "is": "a molecule of P₂", "bonded_neighbours_Å": {"P11": "P12 1.89", "P12": "P11 1.89"}, "loewdin_charges_e": {"P11": 0.09, "P12": 0.09, "mean of all atoms": 0.09}, "homo_lumo_gap_eV": {"r²SCAN+rVV10": 4.07, "HSE06-D3(BJ)": 4.73}}]}, "structures": {"about": "Positions in Å of the reacting groups and the atoms that hold them, with the vacuum along +z. The slab is periodic in its plane, so two bonded atoms may be printed a cell apart. The minima and saddles are r²SCAN+rVV10's.", "the surface before the step": "Si7 7.96 3.81 15.45; Si8 10.16 3.75 14.75; P11 8.12 7.46 15.23; P12 10.43 7.46 15.26; Si15 7.95 11.10 15.45; Si16 10.16 11.17 14.75; Si23 7.62 5.62 13.95; Si24 11.03 5.72 13.90; Si27 7.62 9.30 13.95; Si28 11.03 9.20 13.90; Si38 5.61 5.62 12.70; Si39 9.29 5.61 12.35; Si40 13.05 5.61 12.68; Si42 5.61 9.30 12.70; Si43 9.29 9.30 12.35; Si44 13.05 9.30 12.68", "the surface after the step": "Si7 8.38 4.10 14.71; Si8 10.59 4.15 15.26; Si15 8.38 10.81 14.71; Si16 10.59 10.76 15.26; Si23 7.51 6.15 13.87; Si24 11.11 6.13 13.91; Si27 7.51 8.76 13.87; Si28 11.11 8.78 13.90; Si38 5.58 5.64 12.64; Si39 9.33 5.75 12.43; Si40 13.04 5.65 12.65; Si42 5.58 9.27 12.64; Si43 9.33 9.16 12.43; Si44 13.04 9.26 12.65"}, "run_times": ["relaxations with the learned potential PET-MAD and D3(BJ) (144 atoms): 34 s on 8 vCPUs (AMD EPYC).", "r²SCAN+rVV10 relaxation in our DFT code, with the learned potential PET-MAD choosing the steps, 6 runs (142 to 144 atoms): 59 to 1,015 s each on 16 vCPUs (AMD EPYC).", "r²SCAN+rVV10 single point in our DFT code, with a search for lower electronic states, 6 runs (142 to 144 atoms): 134 to 531 s each on 16 vCPUs (AMD EPYC).", "search for the step's paths with the learned potential PET-MAD and D3(BJ), 2 runs (144 atoms): 2,670 to 2,760 s each on 16 vCPUs (AMD EPYC).", "r²SCAN+rVV10 search for saddles and their ends in our DFT code, with the learned potential PET-MAD choosing the steps, 2 runs (144 atoms): 24,130 to 31,984 s each on 16 vCPUs (Intel Xeon).", "search for the lowest product with the learned potential PET-MAD and D3(BJ) (144 atoms): 342 s on 16 vCPUs (AMD EPYC).", "r²SCAN+rVV10 relaxation of a molecule in our DFT code, with the learned potential PET-MAD choosing the steps (2 atoms): 23 s on 8 vCPUs (AMD EPYC).", "r²SCAN+rVV10 single point of a molecule in our DFT code, with a search for lower electronic states (2 atoms): 19 s on 8 vCPUs (AMD EPYC).", "rev-vdW-DF2 single point of a molecule in our DFT code, with a search for lower electronic states (2 atoms): 9 s on 8 vCPUs (AMD EPYC).", "RPBE single point of a molecule in our DFT code, with a search for lower electronic states (2 atoms): 5 s on 8 vCPUs (AMD EPYC).", "HSE06-D3(BJ) single point of a molecule in our DFT code, with a search for lower electronic states (2 atoms): 25 s on 8 vCPUs (Intel Xeon).", "rev-vdW-DF2 single point in our DFT code, with a search for lower electronic states, 2 runs (142 to 144 atoms): 57 to 91 s each on 16 vCPUs (AMD EPYC, Intel Xeon).", "RPBE single point in our DFT code, with a search for lower electronic states, 2 runs (142 to 144 atoms): 74 to 91 s each on 16 vCPUs (AMD EPYC).", "HSE06-D3(BJ) single point in our DFT code, with a search for lower electronic states, 2 runs (142 to 144 atoms): 18 to 21 s each on one H200.", "r²SCAN+rVV10 force constants by finite differences in our DFT code, 2 runs (142 to 144 atoms): 740 to 1,321 s each on 16 vCPUs (AMD EPYC).", "r²SCAN+rVV10 force constants by finite differences in our DFT code (2 atoms): 18 s on 8 vCPUs (AMD EPYC)."]}